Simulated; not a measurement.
{"formula": "Ba5InTe6", "space_group": "C2/m", "property": "refractive index and optical absorption", "method": {"name": "r²SCAN+rVV10 by independent particles, moved to HSE06's gap, without excitons, local fields, phonons or spin–orbit coupling", "program": "dft", "known_error": "We have no test on magnets, and in our tests on 54 other crystals with direct gaps over 1.2 eV, it missed the refractive index measured below the gap by 3% on average."}, "notes": ["In a magnet one shift for all transitions is crude, and those within an ion's own shell, which colour many such crystals, are missing. Its magnetic order, with its orbitals, has less symmetry than the given structure, and so adds to any difference between polarisations. Domains, or warmth, would average that part out. If p, d or f levels of Te form a band edge, spin–orbit coupling mixes them, which can brighten a weak or forbidden transition, though not one that parity forbids.", "The onsets share the error of HSE06's gap. We have no test on such magnets, and in our tests on 44 magnetic insulators of 3d metals HSE06 missed the measured gap by 0.7 eV on average.", "The remaining notes are on the crystal's structure and ground state.", "r²SCAN+rVV10 can choose the wrong magnetic order, or give one to a crystal that really has none."], "caution": "Some of these results are doubtful; see the notes after them.", "values": {"refractive_index_at_long_wavelengths": 2.97, "electronic_permittivity": 8.81, "refractive_index_at_589_nm": 2.73, "refractive_index_at_589_nm_by_polarisation": {"at 48° from a": 2.7, "at 16° from b": 2.71, "at 27° from c": 2.79}, "birefringence_at_long_wavelengths": 0.432, "birefringence_at_589_nm": 0.097, "abbe_number": null, "onset_of_direct_absorption_at_1_per_μm_eV": 0.54, "onset_above_band_gap_eV": 0.06, "onset_of_direct_absorption_at_10_per_μm_eV": 0.54, "direct_absorption_at_589_nm_per_μm": 4.8, "efficiency_of_an_ideal_solar_cell_0.5_μm_thick_by_direct_absorption_percent": 8.6}, "structure": {"cell": {"a": 8.466, "b": 14.666, "c": 8.469, "beta": 109.49}, "sites": [["Ba", "2a", 0, 0, 0], ["Ba", "4g", 0, 0.3312, 0], ["Ba", "4h", 0, 0.1661, 0.5], ["In", "2d", 0, 0.5, 0.5], ["Te", "4i", 0.2628, 0, 0.7423], ["Te", "8j", 0.2396, 0.3408, 0.7408]], "relaxed_in": "r²SCAN+rVV10", "starting_structure": "a calculated one from the Alexandria database"}, "ground_state": {"method": "r²SCAN+rVV10", "program": "dft", "energy_above_hull_meV_per_atom": 92, "magnetic_order": "antiferromagnetic"}, "notes_on_the_results": {"notes": ["Every transition is moved up by 0.25 eV, which makes the least direct gap 0.54 eV, as in HSE06. The band gap in HSE06 is 0.48 eV, and without phonons nothing is absorbed between the two.", "The transition across r²SCAN+rVV10's least direct gap is weak: its Kane energy 2|p|²/m is 0.10 eV, as a mean over polarisations. The first transition at that point whose mean Kane energy is 1 eV or more lies 2.46 eV higher. But absorption is strong just above that gap, so the transition across the least direct gap doesn't describe the edge.", "Up to 8 eV, the mean ε₂, smoothed by 0.1 eV, has peaks of 2.1 at 1.6 eV and 12 at 4.9 eV.", "Light of 589 nm lies above the direct gap, so the index there is the real part of a complex one, which we haven't tested and which can change fast with the wavelength. The mean index rises by 0.2293 from 656 to 486 nm, for an Abbe number of 7.6, which doesn't count, since the crystal absorbs at or near those wavelengths.", "Sunlight (AM1.5G) offers 66.8 mA/cm² above the band gap of 0.48 eV, of which a film 500 nm thick on a mirror, with no reflection at its front, absorbs 43.9 by direct transitions. With only the radiative loss of a perfect absorber with that gap, a film's efficiency would be 8.6%.", "The remaining notes are on the crystal's structure and ground state.", "The ground state's band edges weren't searched for again with spin–orbit coupling, so its gap with that may be too wide.", "In r²SCAN+rVV10, a gap as narrow as this crystal's is often half the real one, or less."]}, "run_times": {"this_property": ["HSE06 single point with band energies, 4 runs (24 atoms, 9 k-points, spin-polarised): from 74 s (bands at 7 k-points) to 2.3 min (bands at 12 k-points) on 32 vCPUs (AMD EPYC), summing to 6.9 min.", "r²SCAN+rVV10 single point with independent-particle optics (24 atoms, 96 k-points, 373 bands, k·p interpolation between the k-points, spin-polarised): 11 min on 16 vCPUs (AMD EPYC).", "r²SCAN+rVV10 single point with independent-particle optics (24 atoms, 96 k-points, 1 k-point for the optics, 84 empty bands, spin-polarised): 6.8 min on 16 vCPUs (AMD EPYC).", "Together these used 8.3 vCPU-hours."]}}